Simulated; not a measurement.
{"formula": "V2O3", "space_group": "C2/c", "property": "sound speeds, the Debye temperature, and rough estimates of the thermal conductivity", "method": {"name": "Christoffel's equation for sound, starting from the crystal as relaxed in r²SCAN+U (U = 1 eV on V)", "program": "dft", "run_in": "r²SCAN+U", "by_quantity": ["Debye temperature, longitudinal speed of sound, transverse speed of sound: r²SCAN+U, from the elastic constants"], "in_general": "The elastic constants, from strained cells in the ground state's own method, give the speeds and the Debye temperature. Cahill's model gives the conductivity of a glass, and Slack's formula a rough one for the crystal, with no scattering calculated and the anharmonicity guessed from Poisson's ratio. In our test on 51 measured crystals, with r²SCAN's elastic constants, Slack's was typically off by a factor of 2.6, either way. The ground state's own program gives the stresses. Our own scripts fit the elastic constants to them, and apply the published formulas."}, "values": {"longitudinal_sound_speed_of_a_polycrystal_in_km/s": 8.4, "shear_sound_speed_of_a_polycrystal_in_km/s": 4.46, "Debye_mean_of_the_sound_speeds_in_km/s": 4.97, "highest_sound_speed_in_any_direction_in_km/s": 8.98, "lowest_sound_speed_in_any_direction_in_km/s": 3.92, "acoustic_impedance_of_a_polycrystal_in_MRayl": 41.2, "Debye_temperature_from_the_elastic_constants_in_K": 684, "least_lattice_thermal_conductivity_at_300_K_by_Cahill's_model_in_W/(m_K)": 1.49, "lattice_thermal_conductivity_at_300_K_by_Slack's_formula_in_W/(m_K)": 14.3}, "structure": {"cell": {"a": 8.631, "b": 5.074, "c": 5.545, "beta": 123.34}, "sites": [["V", "8f", 0.0955, 0.2469, 0.0482], ["O", "4e", 0, 0.0696, 0.25], ["O", "8f", 0.1527, 0.4, 0.7579]], "relaxed_in": "r²SCAN+U (U = 1 eV on V)", "starting_structure": "a measured one from the Crystallography Open Database"}, "notes_on_the_results": {"notes": ["Sound, from the elastic constants by the DFT code's r²SCAN+U: in a polycrystal 8.40 km/s lengthwise and 4.46 in shear, from a bulk modulus of 216 GPa, a shear modulus of 97.6 GPa and a density of 4.91 g/cm³. Its acoustic impedance is 41.2 MRayl.", "The three waves' speeds in km/s are 8.91, 4.67 and 4.16 along a; 8.03, 4.89 and 3.92 along b; 8.74, 4.88 and 4.44 along c. Over all directions they range from 3.92 to 8.98.", "Debye temperature: 684 K, from a mean speed of 4.97 km/s, which is over the single crystal's directions and weights the slowest waves most.", "Cahill's model gives 1.49 W/(m K) at 300 K for the conductivity that its lattice would have as a glass, which is roughly the least that it could have.", "Slack's formula gives 14 W/(m K) at 300 K, for 10 atoms in the primitive cell and a Grüneisen parameter of 1.80, which is only guessed from Poisson's ratio, 0.30. No scattering of phonons was calculated."]}, "run_times": {"this_calculation": ["r²SCAN+U relaxation in a fixed cell for the elastic constants, 9 runs (20 atoms, 240 k-points, spin-polarised): from 45 s (1 step) to 12 min (6 steps) on 16 vCPUs, summing to 56 min."]}}